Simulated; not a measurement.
{"formula": "LaYAlSi", "space_group": "Amm2", "property": "relaxed structure and formation energy", "method": {"name": "r²SCAN", "program": "dft", "known_error": "On alloys and other crystals with few anions or none in our tests, it missed measured formation enthalpies by 0.05 eV per atom and volumes by 1.5% on average. Its competing phases and elements may have used any of our builds. Put on one zero, their energies agreed within 0.13 meV per atom in nine of ten, but about one magnetic run in fifty ended in another state."}, "notes": ["A learned potential took the relaxation's first steps, and DFT finished it. No distortion of lower symmetry was looked for, except any that an order of spins or orbitals brings, so the crystal may be unstable against one.", "The hull is built from a list of measured and predicted phases of these elements, in the same method. Most of those were relaxed by a learned potential and then loosely by DFT, which in a few left the potential's cell as it was.", "In our tests the cohesive energies of 22 transition metals missed by 0.4 eV per atom on average, and a compound carries its elements' errors in proportion.", "The states at the Fermi level are averaged over about 0.1 eV.", "The formation energy is relative to double hcp La, hcp Y (ferromagnetic in r²SCAN, unlike the real metal; the moments lower that metal by about 40 meV per Y atom), fcc Al and diamond Si.", "Our list of phases has no other structure of this formula, so none was compared."], "caution": "Some of these results are doubtful; see the notes after them.", "values": {"formation_energy_eV_per_atom": -0.672, "energy_above_hull_meV_per_atom": 32, "cohesive_energy_eV_per_atom": 4.75, "band_gap_eV": 0.0, "states_at_fermi_level_per_eV_per_atom": 0.51, "unenhanced_sommerfeld_coefficient_mJ_per_K2_per_mol_of_atoms": 1.21, "density_g_per_cm3": 4.58, "volume_Å3_per_atom": 25.64, "magnetic_order": "ferromagnetic", "kind_of_order_is_decided_in_this_method": false, "net_moment_μB_per_formula_unit": 0.54, "dimensions_of_bonding": 3, "is_polar": true, "nearest_neighbours_Å": {"Al–Si": 2.55, "Y–Si": 3.11, "La–Al": 3.16}, "neighbours": {"La": "4 Al at 3.16 Å, 3 Si (1 at 3.18 and 2 at 3.32 Å) and 6 Y (2 at 3.78 and 4 at 3.89 Å)", "Y": "4 Si at 3.11 Å, 3 Al (2 at 3.18 and 1 at 3.37 Å) and 6 La (2 at 3.78 and 4 at 3.89 Å)", "Al": "2 Si at 2.55 Å (106° apart), 4 La at 3.16 Å and 3 Y (2 at 3.18 and 1 at 3.37 Å)", "Si": "2 Al at 2.55 Å (106° apart), 4 Y at 3.11 Å and 3 La (1 at 3.18 and 2 at 3.32 Å)"}, "lowest_mixture_of_other_formulas": [{"formula": "La2Y3Si4", "space_group": "P2_1/c", "share_of_atoms": 0.45, "formation_energy_eV_per_atom": -0.848, "structure_is_from": "Alexandria"}, {"formula": "LaAl", "space_group": "Cmcm", "share_of_atoms": 0.2, "formation_energy_eV_per_atom": -0.466, "structure_is_from": "the Materials Project"}, {"formula": "Y2AlSi", "space_group": "Amm2", "share_of_atoms": 0.2, "formation_energy_eV_per_atom": -0.738, "structure_is_by_analogy": true}, {"formula": "LaAl2", "space_group": "Fd-3m", "share_of_atoms": 0.15, "formation_energy_eV_per_atom": -0.541, "structure_is_from": "the Materials Project"}], "energy_above_that_mixture_meV_per_atom": 32}, "structure": {"cell": {"a": 4.068, "b": 4.472, "c": 11.273}, "sites": [["La", "2a", 0, 0, 0], ["Y", "2b", 0.5, 0, 0.2822], ["Al", "2b", 0.5, 0, 0.5814], ["Si", "2a", 0, 0, 0.718]], "relaxed_in": "r²SCAN", "before_relaxation": {"source": "a calculated one from the Alexandria database", "space_group": "Amm2", "cell": {"a": 4.065, "b": 4.449, "c": 11.262}, "sites": [["La", "2a", 0, 0, 0], ["Y", "2b", 0.5, 0, 0.2831], ["Al", "2b", 0.5, 0, 0.5811], ["Si", "2a", 0, 0, 0.7195]]}}, "notes_on_the_results": {"notes": ["The magnetic order is undecided, since a rougher run with opposed spins, which are slight within the atomic spheres, ended near or below parallel spins and wasn't followed up. DFT often gives a metal weak moments that the real one lacks, so this one's may not be real."]}, "run_times": {"relaxation_and_ground_state": ["The learned potential PET-MAD, first guess at the structure, which DFT may not use (4 atoms): 11 s on 4 vCPUs (AMD EPYC).", "r²SCAN single point, 8 runs: from 8 s (4 atoms, 336 k-points, light settings) to 30 s (8 atoms, 168 k-points, spin-polarised, light settings) on 4 vCPUs (AMD EPYC), summing to 2.3 min.", "r²SCAN single point (8 atoms, 192 k-points, spin-polarised, light settings): 10 s on 16 vCPUs (AMD EPYC).", "r²SCAN relaxation, 3 runs (4 atoms): from 17 s (420 k-points, spin-polarised, 6 steps) to 63 s (2,048 k-points, spin-polarised, 5 steps) on 16 vCPUs (AMD EPYC), summing to 1.7 min.", "r²SCAN single point with band energies (4 atoms, 2,048 k-points, bands at 351 k-points, spin-polarised): 39 s on 16 vCPUs (AMD EPYC).", "Together these used 50 vCPU-minutes."]}}